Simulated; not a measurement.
{"formula": "C24H34N2O12", "space_group": "P-1", "property": "spin–orbit splittings at the band edges", "method": {"name": "r²SCAN with spin–orbit coupling", "program": "dft", "known_error": "In our tests on 11 semiconductors with no atom heavier than tellurium, r²SCAN's split-off energies were typically 5% under the measured ones (in Carrier and Wei, arXiv:cond-mat/0403409), while its gaps are usually too narrow, and its spin splittings have had only one test against measurement (Sakano et al., arXiv:1205.3005)."}, "notes": ["The bands, and so the gap, were made self-consistent with spin–orbit coupling, with no atom moved.", "The crystal has an inversion, which with time reversal keeps every level twofold, so no band's spins are split.", "Coordinates of k are in the reciprocal axes of the conventional cell.", "The remaining notes are on the crystal's structure and ground state.", "In a crystal of molecules, the gap in r²SCAN+rVV10 was typically 35 to 45% narrower than by G₀W₀ in our tests."], "structure": {"cell": {"a": 8.821, "b": 8.892, "c": 9.331, "alpha": 117.63, "beta": 98.14, "gamma": 91.53}, "sites": [["C", "2i", 0.0403, 0.0761, 0.0321], ["C", "2i", 0.0952, 0.1417, 0.9272], ["C", "2i", 0.1477, 0.7204, 0.3069], ["C", "2i", 0.2671, 0.1299, 0.4743], ["C", "2i", 0.2904, 0.2716, 0.4512], ["C", "2i", 0.3003, 0.8247, 0.406], ["C", "2i", 0.3162, 0.5201, 0.8731], ["C", "2i", 0.3251, 0.9768, 0.3788], ["C", "2i", 0.3732, 0.262, 0.3309], ["C", "2i", 0.405, 0.9688, 0.2573], ["C", "2i", 0.4297, 0.1094, 0.2325], ["C", "2i", 0.4293, 0.4604, 0.9648], ["H", "2i", 0.0152, 0.5058, 0.2708], ["H", "2i", 0.0636, 0.1599, 0.1634], ["H", "2i", 0.0522, 0.798, 0.3403], ["H", "2i", 0.1195, 0.6159, 0.4629], ["H", "2i", 0.1249, 0.8252, 0.7118], ["H", "2i", 0.1415, 0.3595, 0.9258], ["H", "2i", 0.1454, 0.6705, 0.1753], ["H", "2i", 0.206, 0.4944, 0.3037], ["H", "2i", 0.2116, 0.681, 0.7295], ["H", "2i", 0.2058, 0.1392, 0.5708], ["H", "2i", 0.2484, 0.3913, 0.5284], ["H", "2i", 0.3002, 0.8673, 0.5363], ["H", "2i", 0.3948, 0.7448, 0.3723], ["H", "2i", 0.3911, 0.3504, 0.9767], ["H", "2i", 0.4512, 0.8511, 0.1818], ["H", "2i", 0.4786, 0.3918, 0.2487], ["H", "2i", 0.4947, 0.1027, 0.1398], ["O", "2i", 0.1126, 0.3096, 1.0009], ["O", "2i", 0.12, 0.0516, 0.7877], ["O", "2i", 0.1231, 0.7011, 0.6654], ["O", "2i", 0.1766, 0.4612, 0.8447], ["O", "2i", 0.3623, 0.6257, 0.8301], ["O", "2i", 0.3942, 0.4037, 0.3122], ["N", "2i", 0.1196, 0.5727, 0.3373]], "relaxed_in": "r²SCAN+rVV10", "starting_structure": "a measured one from the Crystallography Open Database"}, "values": {"r²SCAN_gap_without_the_coupling_eV": 2.19, "r²SCAN_gap_with_the_coupling_eV": 2.19, "valence_top_at": "zone-boundary point k = (0, 0.5, −0.5)", "conduction_bottom_at": "zone-boundary point k = (0, 0, 0.5)", "valence_spin_splitting_meV": 0, "valence_spin_splitting_coefficient_α_eV_Å": 0, "conduction_spin_splitting_meV": 0, "conduction_spin_splitting_coefficient_α_eV_Å": 0}, "ground_state": {"method": "r²SCAN+rVV10", "program": "dft", "energy_above_hull_meV_per_atom": 143, "magnetic_order": "none"}, "notes_on_the_results": {"notes": ["Without the coupling, neither edge is a threefold level that lies clear of the other bands, so no split-off energy is given."]}, "run_times": {"this_property": ["r²SCAN single point, 2 runs (72 atoms): 10 s (18 k-points) and 31 s (72 k-points) on 16 vCPUs (Intel Xeon).", "r²SCAN single point with band energies, 2 runs (72 atoms, 18 k-points): 16 s (bands at 52 k-points) and 54 s (bands at 97 k-points) on 16 vCPUs.", "r²SCAN+SOC single point with band energies (72 atoms, 18 k-points, with a search for the band edges over many further k-points): 54 s on 16 vCPUs (Intel Xeon).", "Together these used 44 vCPU-minutes."]}}